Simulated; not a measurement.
{"formula": "ScTi3C2S2", "space_group": "P3m1", "property": "relaxed structure and formation energy", "method": {"name": "r²SCAN", "program": "dft", "known_error": "On compounds other than oxides and halides in our tests, it missed measured formation enthalpies by 0.06 eV per atom and volumes by 1.6% on average. Its competing phases and elements may have used any of our builds. Put on one zero, their energies agreed within 0.13 meV per atom in nine of ten, but about one magnetic run in fifty ended in another state."}, "notes": ["A learned potential took the relaxation's first steps, and DFT finished it. No distortion of lower symmetry was looked for, except any that an order of spins or orbitals brings, so the crystal may be unstable against one.", "The hull is built from a list of measured and predicted phases of these elements, in the same method. Most of those were relaxed by a learned potential and then loosely by DFT, which in a few left the potential's cell as it was.", "In our tests the cohesive energies of 22 transition metals missed by 0.4 eV per atom on average, and a compound carries its elements' errors in proportion.", "The states at the Fermi level are averaged over about 0.1 eV.", "A label such as Ti1 counts that element's sites, in the structure's order.", "Our list of phases has no other structure of this formula, so none was compared."], "structure": {"cell": {"a": 3.249, "c": 11.455}, "sites": [["Sc", "1a", 0, 0, 0], ["Ti", "1a", 0, 0, 0.3048], ["Ti", "1b", "1/3", "2/3", 0.4973], ["Ti", "1b", "1/3", "2/3", 0.7926], ["C", "1c", "2/3", "1/3", 0.4012], ["C", "1c", "2/3", "1/3", 0.8873], ["S", "1a", 0, 0, 0.6451], ["S", "1b", "1/3", "2/3", 0.1595]], "relaxed_in": "r²SCAN", "before_relaxation": {"source": "a calculated one from the Open Quantum Materials Database", "space_group": "P3m1", "cell": {"a": 3.248, "c": 11.473}, "sites": [["Sc", "1a", 0, 0, 0], ["Ti", "1a", 0, 0, 0.3046], ["Ti", "1b", "1/3", "2/3", 0.4972], ["Ti", "1b", "1/3", "2/3", 0.7923], ["C", "1c", "2/3", "1/3", 0.401], ["C", "1c", "2/3", "1/3", 0.8877], ["S", "1a", 0, 0, 0.6446], ["S", "1b", "1/3", "2/3", 0.1599]]}}, "values": {"formation_energy_eV_per_atom": -1.424, "energy_above_hull_meV_per_atom": 75, "cohesive_energy_eV_per_atom": 6.33, "band_gap_eV": 0.0, "states_at_fermi_level_per_eV_per_atom": 0.47, "unenhanced_sommerfeld_coefficient_mJ_per_K2_per_mol_of_atoms": 1.1, "density_g_per_cm3": 4.39, "volume_Å3_per_atom": 13.09, "magnetic_order": "none", "dimensions_of_bonding": 3, "is_polar": true, "nearest_neighbours_Å": {"Ti–C": 2.17, "Sc–C": 2.28, "Ti–S": 2.51}, "neighbours": {"Sc": "3 C at 2.28 Å, 3 S at 2.62 Å, 4 Ti (3 at 3.03 and 1 at 3.49 Å) and 6 Sc at 3.25 Å [ScC₃S₃ octahedron, angles 77 to 96°]", "Ti1": "3 C at 2.18 Å, 3 S at 2.51 Å, 9 Ti (3 at 2.89 and 6 at 3.25 Å) and 1 Sc at 3.49 Å [TiC₃S₃ octahedron, angles 81 to 97°]", "Ti2": "3 C at 2.17 Å, 3 S at 2.53 Å and 10 Ti (3 at 2.89, 6 at 3.25 and 1 at 3.38 Å) [TiC₃S₃ octahedron, angles 80 to 97°]", "Ti3": "3 C at 2.17 Å, 3 S at 2.52 Å, 3 Sc at 3.03 Å and 7 Ti (6 at 3.25 and 1 at 3.38 Å) [TiC₃S₃ octahedron, angles 80 to 97°]", "C1": "6 Ti (3 at 2.17 and 3 at 2.18 Å)", "C2": "3 Ti at 2.17 Å and 3 Sc at 2.28 Å", "S1": "6 Ti (3 at 2.52 and 3 at 2.53 Å)", "S2": "3 Ti at 2.51 Å and 3 Sc at 2.62 Å"}, "lowest_mixture_of_other_formulas": [{"formula": "Ti2CS", "space_group": "P6_3/mmc", "share_of_atoms": 0.3, "formation_energy_eV_per_atom": -1.427, "structure_is_from": "the Materials Project"}, {"formula": "Ti6C5", "space_group": "C2/m", "share_of_atoms": 0.275, "formation_energy_eV_per_atom": -0.984, "structure_is_from": "Alexandria"}, {"formula": "Sc5S6", "space_group": "C2/m", "share_of_atoms": 0.275, "formation_energy_eV_per_atom": -2.213, "structure_is_from": "Alexandria"}, {"formula": "Ti3C2S", "space_group": "P6_3/mmc", "share_of_atoms": 0.15, "formation_energy_eV_per_atom": -1.279, "structure_is_from": "OQMD"}], "energy_above_that_mixture_meV_per_atom": 75}, "notes_on_the_results": {"notes": ["Through its 3 C and 3 S, Sc shares a face with 1 Ti, edges with 6 Sc and 3 Ti, and corners with 9 Ti. Through its 3 C and 3 S, Ti1 shares a face with 1 Sc, edges with 9 Ti, and corners with 6 Sc and 3 Ti (Ti–C–Ti 180°). Through its 3 C and 3 S, Ti2 shares a face with 1 Ti, edges with 9 Ti, and corners with 9 Ti (Ti–C/S–Ti 136 to 180°). Through its 3 C and 3 S, Ti3 shares a face with 1 Ti, edges with 3 Sc and 6 Ti, and corners with 3 Sc and 6 Ti (Ti–S–Ti 136°).", "The formation energy is relative to hcp Sc (ferromagnetic in r²SCAN, unlike the real metal; the moments lower that metal by about 40 meV per Sc atom), ω-Ti (lower in r²SCAN than its usual form), graphite and orthorhombic S₈.", "No lower state came from starting with parallel or opposed spins."]}, "run_times": {"relaxation_and_ground_state": ["The learned potential PET-MAD, first guess at the structure, which DFT may not use (8 atoms): 15 s on 4 vCPUs (AMD EPYC).", "r²SCAN single point, 10 runs (8 atoms): from 6 s (432 k-points, light settings) to 21 s (972 k-points) on 4 vCPUs (Intel Xeon), summing to 2.5 min.", "r²SCAN single point, 2 runs (16 atoms, 216 k-points, spin-polarised, light settings): 31 to 34 s each on 16 vCPUs (Intel Xeon).", "r²SCAN relaxation (8 atoms, 450 k-points, 5 steps): 10 s on 16 vCPUs (Intel Xeon).", "r²SCAN single point with band energies (8 atoms, 576 k-points, bands at 230 k-points): 12 s on 16 vCPUs (Intel Xeon).", "Together these used 34 vCPU-minutes."]}}